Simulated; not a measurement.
{"formula": "TiNb2Pt", "space_group": "P4_2/mmc", "property": "optical response and colour of a metal", "method": {"name": "r²SCAN", "program": "dft", "known_error": "In our tests on 21 metals, its reflectance near 633 nm missed the measured one by 4 percentage points in the median, but by 19 to 28 in copper, TiN and AuAl₂, and in an earlier test by 38 in VN."}, "notes": ["The spectrum is that of independent particles, without local fields or spin–orbit coupling. The free electrons' damping isn't calculated, but taken as 0.1 eV. The transitions between bands are smeared by 0.1 eV, and their lifetimes, which would smooth peaks and dips, are left out.", "A reflectance is a flat surface's at normal incidence, and the colour is that of its mirror reflection in daylight. They and ε are means over polarisations. The film is free-standing and has that mean ε, and the sunlight is AM1.5G. The sphere is far smaller than the wavelength, and a value for a range is a mean over photon energy.", "The lowest plasmon is taken as the first energy at which ε₁ rises through zero with an ε₂ under 2, or under 5 if that zero is sharp. The strongest peak of energy loss can lie far higher. Over 8 eV ε₁ often grazes zero, so the plasmon can be many eV wide, and another zero could have counted. Its energy hasn't been tested against measurement."], "values": {"unscreened_plasma_energy_of_free_electrons_eV": 3.45, "least_unscreened_plasma_energy_over_polarisations_eV": 3.09, "polarisation_of_plasmon_and_onset": "along c", "lowest_plasmon_eV": 13.46, "interband_onset_eV": null, "reflectance_percent": {"450 nm": 64, "550 nm": 66, "633 nm": 67, "650 nm": 67}, "permittivity_at_633_nm": {"ε1": -8.9, "ε2": 34}, "interband_ε2": {"0.5 eV": 104, "0.75 eV": 67, "1 eV": 56, "1.25 eV": 51, "1.5 eV": 51, "2 eV": 33, "3 eV": 14, "5 eV": 13}, "plasmonic_quality_−ε1/ε2_at_633_nm": 0.26, "colour_CIELAB": {"L*": 85, "a*": 0, "b*": 1, "C*": 1}, "sunlight_absorbed_by_an_opaque_piece_percent": 34, "daylight_through_a_10_nm_film_percent": 13, "width_of_hyperbolic_range_eV": 0.0, "absorption_of_a_small_sphere_in_water_um2_per_um3": {"400 to 700 nm": 11, "700 to 1350 nm": 2.8}, "mean_interband_ε2_from_800_to_2500_nm": 62}, "structure": {"cell": {"a": 5.131, "c": 5.121}, "sites": [["Ti", "2e", 0, 0, 0.25], ["Nb", "4k", 0.2497, 0.5, 0.5], ["Pt", "2c", 0, 0.5, 0]], "relaxed_in": "r²SCAN", "starting_structure": "a calculated one from the Open Quantum Materials Database"}, "ground_state": {"method": "r²SCAN", "program": "dft", "energy_above_hull_meV_per_atom": 12, "magnetic_order": "none"}, "notes_on_the_results": {"notes": ["The free electrons' plasma energy is 3.45 eV (3.1 across c and 4.1 along c). The plasmon is given for light polarised along c, where the crystal conducts best. That polarisation's ε₁ first rises through zero at 0.83 eV, but with an ε₂ of 67 that is too damped to count as a plasmon. The lowest zero that is sharp, or has little loss, is the plasmon at 13.46 eV.", "Up to 8 eV, the mean ε₂ of the transitions between bands has a local peak of 15 at 4.8 eV. For light polarised along c, the ε₂ of the transitions between bands is already over 1 at 0.3 eV, the lowest energy that is looked at, so no onset is given. A clear window, in which it stays under 1 just above the plasmon, is looked for only where the plasmon lies under 5 eV.", "At 633 nm, depending on the polarisation, it reflects 67% across c and 65% along c, a contrast of 2 points.", "The absorption of a small sphere of it in water has no strong, clear peak between 0.5 and 5 eV, but rises to 42 μm² per μm³ by 5 eV. The sphere's plasmon needs ε₁ near −3.5 and a small ε₂.", "From 0.88 eV to 1.43 eV, ε₁ is negative for one polarisation and positive for another, and that is the widest of several such stretches. But to count as hyperbolic it has to be larger in size than ε₂ in both, and no such range is 0.05 eV wide. Within that stretch it comes nearest at 1.08 eV, where ε is 12 + 54i across c and −7.5 + 54i along c.", "The remaining notes are on the crystal's structure and ground state.", "The crystal lies 12 meV per atom above another structure of this formula, one built by analogy with a form of TiV₂Pt, in space group Ama2."]}, "run_times": {"this_property": ["r²SCAN single point with independent-particle optics (8 atoms, 432 k-points, 138 bands, k·p interpolation between the k-points): 97 s on 4 vCPUs (AMD EPYC)."]}}